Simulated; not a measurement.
{"formula": "Hf2Co2Ir2GaAl", "space_group": "P-4m2", "property": "surface energy and work function", "of": {"face": "(0 0 1)", "terminations": ["half a plane of CoIr, with HfAl at 1.54 Å beneath it as cut", "half a plane of CoIr, with HfGa at 1.56 Å beneath it as cut"]}, "method": {"name": "r²SCAN on a slab", "program": "dft", "known_error": "In our r²SCAN tests on four faces of Fe and Ni, work functions were 0.25 to 1.0 eV too low, and Fe's mean surface energy matched measurement; other magnets' are untested."}, "notes": ["The slab was started in the crystal's magnetic order, and no other was tried at the face.", "The surface stress is rough: in our test on one face of a metal, it went from 0.8 to 1.9 N/m with the mesh and the thickness.", "The moments are sizes, for each element's outermost atoms, however deep those lie. Each is within a sphere whose radius is about 0.4 of its atom's shortest bond, so a change in that bond at the face changes the value by that alone.", "The cut leaves half of one plane on each side, and a face that ends in a whole plane can have very different values.", "The slab's two sides differ, so its energy and stress are their means, and any pair of numbers is in the order of the terminations.", "The slab is bare and stoichiometric. A learned potential (PET-OMat) chose its cut and starting positions, from which r²SCAN relaxed it, with its middle held. A reconstruction may have been missed, and no other thickness was tried.", "The values leave out spin–orbit coupling.", "The remaining notes are on the crystal's structure and ground state.", "r²SCAN can give a metal moments that are too large, or that the real one lacks, and can choose the wrong order."], "values": {"mean_surface_energy_J_per_m2": 2.63, "work_function_eV": [4.18, 4.15], "mean_tensile_surface_stress_averaged_over_directions_N_per_m": 2.8, "outer_atoms_move_out_from_slab_middle_A": [{"Co": -0.24, "Ir": -0.2}, {"Co": -0.28, "Ir": -0.26}], "moment_within_spheres_of_topmost_atoms_μB": [{"Co": 1.44}, {"Co": 1.48}], "their_moment_within_spheres_in_the_crystal_μB": [{"Co": 1.45}, {"Co": 1.45}]}, "structure": {"cell": {"a": 4.378, "c": 6.197}, "sites": [["Hf", "1a", 0, 0, 0], ["Hf", "1c", 0.5, 0.5, 0.5], ["Co", "2g", 0, 0.5, 0.2505], ["Ir", "2g", 0, 0.5, 0.7469], ["Ga", "1b", 0.5, 0.5, 0], ["Al", "1d", 0, 0, 0.5]], "relaxed_in": "r²SCAN", "starting_structure": "a calculated one from the Open Quantum Materials Database", "slab": {"atoms": 32, "thickness_A": 12.4, "surface_cell": {"a": 6.19, "b": 6.19, "gamma": 90.0}}}, "ground_state": {"method": "r²SCAN", "program": "dft", "energy_above_hull_meV_per_atom": 0, "magnetic_order": "antiferromagnetic"}, "notes_on_the_results": {"notes": ["The cut breaks 20.9 Co–Ir (3.08 to 3.12 Å), 10.4 Hf–Co (2.68 Å), 10.4 Hf–Ir (2.67 to 2.69 Å), 5.2 Co–Al (2.68 Å), 5.2 Co–Ga (2.68 Å), 5.2 Hf–Al (3.10 Å), 5.2 Hf–Ga (3.10 Å), 5.2 Ir–Al (2.67 Å) and 5.2 Ir–Ga (2.69 Å) bonds per nm², for the two new faces together.", "Another cut of this face gives 2.56 J/m², as the mean of its two sides.", "Another cut of this face gives 2.73 J/m²."]}, "run_times": {"this_property": ["The learned potential PET-OMat, first guess at the structure, which DFT may not use (8 atoms): 10 s on 4 vCPUs (AMD EPYC).", "The learned potential PET-OMat, screening and relaxations of candidate slabs, 4 runs (at most 96 atoms): from 17 s (1 face) to 2.6 min (13 faces) on 16 vCPUs (AMD EPYC), summing to 4.2 min.", "r²SCAN relaxation in a fixed cell, 6 runs (spin-polarised, cell with vacuum): from 99 s (24 atoms, 45 k-points, 6 steps) to 6.3 min (24 atoms, 54 k-points, 5 steps) on 16 vCPUs, summing to 21 min.", "r²SCAN single point, 10 runs (spin-polarised): from 76 s (8 atoms, 1,755 k-points) to 5.1 min (24 atoms, 104 k-points, cell with vacuum) on 16 vCPUs, summing to 28 min.", "Together these used 14 vCPU-hours.", "These runs were for 6 cuts of its faces together."]}}